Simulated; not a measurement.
{"formula": "CdS", "space_group": "Fm-3m", "property": "point defect", "of": {"defect": "Cd vacancy"}, "method": {"name": "HSE06 supercell at one k-point, with the atoms held where r²SCAN left them after a search in PBEsol, and corrected for its size", "program": "VASP 6.6.1, with our DFT code for the band gap and the permittivities, and pydefect 0.10.1 for the correction"}, "notes": ["VASP then ran HSE06 on six of the defect's structures and on the perfect cell, with the atoms held. Those are the states that were stable in r²SCAN or might become so, and the hybrid hasn't tested any other charge. The valence-band top is the perfect cell's highest level, moved by r²SCAN's step from its k-point to the true top, and the gap of 1.2 eV is HSE06's by our DFT code.", "At a charge of 0 or above, the vacancy's holes can bond the anions around it in many ways. So further starting structures brought those anions together, or moved one towards the empty site. The most promising new structures, if any, were also relaxed in r²SCAN, and count where it finds them clearly lower. A still lower one isn't ruled out.", "The remaining notes are on the crystal's structure and ground state.", "A real form can lie above another if it is made at high pressure or temperature. DFT can also misrank two forms, as r²SCAN puts rutile above anatase, and hcp Co above bcc."], "caution": "Some of these results are doubtful; see the notes after them.", "values": {"host_band_gap_eV": 1.24}, "structure": {"cell": {"a": 5.453}, "sites": [["Cd", "4a", 0, 0, 0], ["S", "4b", 0.5, 0.5, 0.5]], "relaxed_in": "r²SCAN", "starting_structure": "a calculated one from the Materials Project"}, "ground_state": {"method": "r²SCAN", "program": "our DFT code", "energy_above_hull_meV_per_atom": 80, "magnetic_order": "none"}, "notes_on_the_results": {"notes": ["Charges from +4 to −2 were calculated, in a supercell of 54 atoms whose images lie 11.6 Å apart. There, at one mean-value k-point, away from Γ, VASP relaxed 31 defect structures with PBEsol, and then, with r²SCAN, the best at each charge that the defect held. A relaxation stops, often at its first step in the second functional, once it is predicted to gain under 4 meV more in the first or 8 meV in the second, and that gain is counted. One that runs out of steps may have up to 50 meV left. The size correction (after Kumagai and Oba) uses a static permittivity of 29.", "As the Fermi level rises through the gap, the defect's charge seems to go from +4 to +2, then −2. (+4/+2) isn't settled, and came out 0.37 eV above the valence-band top and 0.87 eV below the conduction-band bottom. It takes more than one electron at once (negative U), and there the charge +3 lies 0.26 eV higher. (+2/−2) isn't settled: at a charge of −1, its hole might trap itself in so polar a crystal, and no distortion that would trap it was calculated. Whatever that state's energy, the charges 0 and −2 cross 0.65 eV above the valence-band top and 0.58 eV below the conduction-band bottom. The charge of +2 may not be stable at all, since the state at a charge of −1 may lie lower.", "Counting from the valence-band top, the study from r²SCAN's energies, in the same gap, has (+4/+2) at 0.29 eV; (+2/−2) unsettled at 0.62 eV.", "At a charge of −2, its 6 nearest S (at first 2.73 Å away) move about 0.1 Å outwards. At a charge of +2, one S atom nearby moves 2.4 Å, into the empty site, and then has 2 S at 2.09 Å. At a charge of +4, one S atom nearby moves 3.0 Å, into the empty site, and then has 3 S at 2.06 to 2.11 Å.", "These further numbers aren't settled. By HSE06's own states, at +4, +3, +2, +1, 0 and −2, (+2/−2) lies 0.48 eV below the conduction-band bottom.", "At a charge of +4 it has in effect become S on Cd's site beside a vacancy of S. No barrier to that change was calculated, so a plain vacancy may persist, with other levels. Only the nearest neighbours are listed, so longer bonds may be left out.", "The remaining notes are on the crystal's structure and ground state.", "The crystal lies 80 meV per atom above another structure of this formula, a measured one (COD 1011054) in space group P6_3mc.", "At its size, the gap in r²SCAN is typically 20 to 40% too narrow, by our tests, and can be under half the real one."], "on_the_method": {"known_error": "This sort of defect wasn't checked systematically, but donors' levels deeper than 0.1 eV were 0.3 eV from measured ones on average, and anion vacancies' 0.5 eV."}}, "run_times": {"this_property": ["Our DFT code, r²SCAN single point (2 atoms, 6×6×6 k-mesh): 4 s on 4 vCPUs (Intel Xeon Platinum 8259CL).", "Our DFT code, HSE06 single point with band energies (2 atoms, 7×7×7 k-mesh, bands at 3 k-points): 32 s on 16 vCPUs (AMD EPYC).", "Our DFT code, r²SCAN single point with band energies (2 atoms, 432 k-points, bands at 4 k-points): 4 s on 4 vCPUs (AMD EPYC).", "Our DFT code, r²SCAN DFPT Γ-point phonons, permittivity and Born charges with their ground state (2 atoms, 7×7×7 k-mesh, further k-points of its own for the field's response): 11 s on 4 vCPUs (AMD EPYC).", "pydefect, finite-size charge corrections, 37 runs: 2 to 4 s each on 4 vCPUs, summing to 94 s.", "Its runs, timed or not, include those on the perfect crystal, and the semilocal search for the defect's structures."]}}